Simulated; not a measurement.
{"formula": "PbIn2Br6", "space_group": "R3", "property": "effective masses", "method": {"name": "r²SCAN+rVV10 without spin–orbit coupling or phonons, as the bare bands' conductivity masses, averaged over each edge's carriers at 300 K", "program": "The DFT code and BoltzTraP2 26.3.1", "known_error": "In our tests against HSE06 with spin–orbit coupling, r²SCAN's mean masses were 8% off for the electrons of 12 semiconductors and 13% off for the holes of nine, which were mostly too light."}, "notes": ["A carrier's mass is the harmonic mean over directions.", "The distance to the next band is the least at one k-point, among the states within 0.1 eV of the edge.", "Spin–orbit coupling on its heavy atoms can change the masses markedly.", "Coordinates of k are in the reciprocal axes of the conventional cell.", "The remaining notes are on the crystal's structure and ground state.", "Without spin–orbit coupling, the gap in r²SCAN+rVV10 of a halide of Tl or Pb is typically about 10% too narrow."], "structure": {"cell": {"a": 7.402, "c": 18.314}, "sites": [["Pb", "3a", 0, 0, 0], ["In", "3a", 0, 0, 0.2066], ["In", "3a", 0, 0, 0.4799], ["Br", "9b", 0.0016, 0.5893, 0.9517], ["Br", "9b", 0.1057, 0.3431, 0.7809]], "relaxed_in": "r²SCAN+rVV10", "starting_structure": "a calculated one from the Alexandria database"}, "values": {"electron_mass_mₑ": 0.82, "electron_masses_by_direction_mₑ": {"in the ab plane": 1.2, "along c": 0.52}, "electron_density_of_states_mass_mₑ": 0.87, "effective_density_of_conduction_states_at_300_K_per_cm3": 2.1e+19, "conduction_bottom_at": "Γ", "distance_to_the_next_conduction_band_eV": 1.45, "hole_mass_mₑ": 2.3, "hole_masses_by_direction_mₑ": {"in the ab plane": 4.4, "along c": 1.2}, "hole_density_of_states_mass_mₑ": 5.2, "effective_density_of_valence_states_at_300_K_per_cm3": 3e+20, "valence_top_at": "near k = (0.06, 0.15, 1.46)", "distance_to_the_next_valence_band_eV": 0.83}, "ground_state": {"method": "r²SCAN+rVV10", "program": "dft", "energy_above_hull_meV_per_atom": 30, "magnetic_order": "none"}, "run_times": {"this_property": ["r²SCAN+rVV10 single point with band energies, 2 runs (9 atoms, 3×3×3 k-mesh): 12 s (bands at 1 k-point) and 26 s (bands at 40 k-points) on 4 vCPUs (Intel Xeon).", "r²SCAN+rVV10 single point with band energies, 4 runs (9 atoms, 3×3×3 k-mesh): from 17 s (bands at 262 k-points) to 27 s (bands at 320 k-points) on 16 vCPUs (Intel Xeon), summing to 89 s.", "BoltzTraP2, band interpolation and Boltzmann transport (9 atoms, 2 bands, 530 irreducible k-points): 3 s on 4 vCPUs (AMD EPYC).", "Together these used 26 vCPU-minutes."]}}